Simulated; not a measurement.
{"formula": "Sr3BiAs", "space_group": "Pmmn", "property": "large polarons", "method": {"name": "r²SCAN+rVV10, by Fröhlich's model and Feynman's solution of it, from the band masses, the Born charges and the vibrations at Γ, with the response to a field in r²SCAN", "program": "dft", "known_error": "In our tests on six simple semiconductors and halides, the electrons' coupling lay within 20% of the value that follows from measurements in five (listed by Devreese, arXiv:cond-mat/0004497) and was half of it in CuCl (whose measured phonon we took from memory), and holes, edges of d or f bands and compounds of Pb, Bi or Po weren't tested."}, "notes": ["Spin–orbit coupling is left out. Where an edge is made of the levels of Bi or As, other than s levels, it can change that carrier's mass severalfold, and the other values change with the mass.", "Masses are in electron masses, at the polar phonons' energy from each band edge, and α is the Fröhlich coupling. The model leaves out short-range forces, which can trap a carrier whatever its α.", "Here k is in the reciprocal vectors of the cell that is given.", "The remaining notes are on the crystal's structure and ground state.", "Without spin–orbit coupling, the gap in r²SCAN+rVV10 of a compound of Pb, Bi or Po can be far wider than the real one, as it is in PbTe and Bi₂Te₃.", "With spin–orbit coupling a gap in r²SCAN+rVV10 is usually too narrow, so it needn't be nearer the real one than the gap without."], "caution": "Some of these results are doubtful; see the notes after them.", "values": {"electron_frohlich_coupling": null, "electron_polaron_binding_meV": null, "electron_polaron_mass_m_e": null, "hole_frohlich_coupling": null, "hole_polaron_binding_meV": null, "hole_polaron_mass_m_e": null, "mean_longitudinal_polar_phonon_meV": null}, "structure": {"origin_choice": 2, "cell": {"a": 4.816, "b": 7.645, "c": 9.748}, "sites": [["Sr", "2a", 0.25, 0.25, 0.0714], ["Sr", "4e", 0.25, 0.012, 0.6596], ["Bi", "2b", 0.25, 0.75, 0.1524], ["As", "2a", 0.25, 0.25, 0.3938]], "relaxed_in": "r²SCAN+rVV10", "starting_structure": "a guess, made by putting other elements into another crystal's structure, and relaxing or resizing it with learned potentials"}, "ground_state": {"method": "r²SCAN+rVV10", "program": "dft", "energy_above_hull_meV_per_atom": 0, "magnetic_order": "none"}, "notes_on_the_results": {"notes": ["A polar vibration is so soft that the coupling depends on small errors in the forces. The lowest polar one lies at 10 cm⁻¹, and its kinetic energy is 79% Sr and 21% Bi. Adding (2.5 meV)² to the square of each vibration's energy changes the coupling by more than our limit of 8%.", "ε∞ is 8.49 and ε₀ is too large to be sure of, and 1/ε∞ − 1/ε₀, as a mean over directions, is 0.0943. The longitudinal polar modes that screen most lie between 2 and 22 meV. One mean stands for them only roughly. Of all this, only ε∞ counts as a value.", "Electrons, at Γ: the conductivity mass is 0.48, and α uses ⟨√m⟩² = 0.48. Summed over the polar modes, α is 2.97, and with a mean phonon of 8 meV the length √(ħ/2mω) is 31.1 Å. The polaron is bound by 25.6 meV, and its mass is 0.93. None of these numbers for the electrons counts as a value, since they rest on that soft vibration.", "Holes, at the zone-boundary point k = (0, 0, 0.5): the conductivity mass is 0.78, and α uses ⟨√m⟩² = 1.0. Summed over the polar modes, α is 4.04, and with a mean phonon of 8 meV the length √(ħ/2mω) is 21.3 Å. The polaron is bound by 35.7 meV, and its mass is 5.0. With the band's anisotropy, the coupling is taken to add to the polaron's mass as α = 5.90 would in a round band. By direction and band, the masses run from about 0.35 to 2.7 or more, so one mass stands for them only roughly. The polaron's mass is unsure, since at so strong a coupling it rises steeply with any error in α, and the carrier may trap itself. None of these numbers for the holes counts as a value, since they rest on that soft vibration.", "The lowest vibration at Γ, at 10 cm⁻¹, is too near zero to tell whether the crystal would distort.", "With so narrow a calculated gap, ε∞ and a light band's mass can be far off, and the polarons' values with them.", "The remaining notes are on the crystal's structure and ground state.", "Learned potentials relaxed some other structures of this formula and put them higher, and DFT didn't calculate them, so one may still be lower."]}, "run_times": {"this_property": ["r²SCAN+rVV10 finite-difference Γ-point phonons with their ground state, 2 runs (10 atoms): 54 s (60 k-points) and 2.7 min (240 k-points) on 16 vCPUs (AMD EPYC).", "r²SCAN DFPT permittivity and Born charges with their ground state (10 atoms, 60 k-points, 160-point k-mesh for the density and further k-points of its own for the field's response): 1.8 min on 16 vCPUs (AMD EPYC).", "r²SCAN+rVV10 single point with band energies, 2 runs (10 atoms, 45 k-points, bands at 56 k-points): 8 to 10 s each on 16 vCPUs (AMD EPYC).", "r²SCAN+rVV10 single point with band energies (10 atoms, 45 k-points, bands at 10 k-points): 13 s on 4 vCPUs (AMD EPYC).", "Together these used 91 vCPU-minutes."]}}